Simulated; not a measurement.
{"formula": "LaYSc2Co", "space_group": "P4/mmm", "property": "magnetic ground state among collinear orders", "method": {"name": "r²SCAN", "program": "dft", "known_error": "On metals of V to Ni other than oxides and halides in our tests, it told rightly whether a magnet has a net moment or is an antiferromagnet in 82 of 96, made strong magnets' net moments 14% too large on average, and gave moments to 13 of 22 that have no magnetic order. Its competing phases and elements may have used any of our builds. Put on one zero, their energies agreed within 0.13 meV per atom in nine of ten, but about one magnetic run in fifty ended in another state."}, "notes": ["r²SCAN puts the magnetic metals Cr, Fe and Co too low in energy beside many of their compounds, so one that has been made can seem unstable, most of all where that element is among its competing phases."], "values": {"magnetic_order": "none", "kind_of_order_is_decided_in_this_method": true, "net_moment_μB_per_formula_unit": 0.0}, "structure": {"cell": {"a": 5.036, "c": 5.232}, "sites": [["La", "1a", 0, 0, 0], ["Y", "1c", 0.5, 0.5, 0], ["Sc", "2e", 0, 0.5, 0.5], ["Co", "1d", 0.5, 0.5, 0.5]], "relaxed_in": "r²SCAN", "starting_structure": "a calculated one from the Alexandria database"}, "ground_state": {"method": "r²SCAN", "program": "dft", "energy_above_hull_meV_per_atom": 106}, "notes_on_the_results": {"notes": ["No lower state came from starting with parallel or opposed spins."]}}